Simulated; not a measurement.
{"formula": "Sr2SnS4", "space_group": "Ama2", "property": "Bader charges", "method": {"name": "r²SCAN+rVV10, with Bader's analysis of the density", "program": "our DFT code", "known_error": "In our tests on over 100 crystals, our DFT code's and VASP's mean charges of an element differed by 0.01 e in the median, and by about 0.3 e at most, in perchlorates, where our DFT code's match a calculation with all the electrons."}, "notes": ["A Bader charge is not an oxidation state: in a salt it's usually smaller, and in an alloy it also counts how the atoms share the space.", "Our own script averages the atoms' charges, and gives any maximum of the density on a bond between two like atoms of a non-metal or metalloid to those atoms.", "The values leave out spin–orbit coupling.", "The remaining notes are on the crystal's structure and ground state.", "The gap in r²SCAN+rVV10 is typically 20 to 30% too narrow, by our tests."], "values": {"mean_charges_e": {"Sr": 1.56, "Sn": 1.55, "S": -1.17}, "mean_basin_volumes_Å3": {"Sr": 19.4, "Sn": 17.3, "S": 32.6}}, "structure": {"cell": {"a": 9.985, "b": 10.314, "c": 7.267}, "sites": [["Sr", "4a", 0, 0, 0], ["Sr", "4b", 0.25, 0.1912, 0.4606], ["Sn", "4b", 0.25, 0.2773, 0.9727], ["S", "4b", 0.25, 0.0701, 0.8145], ["S", "4b", 0.25, 0.4396, 0.7381], ["S", "8c", 0.0547, 0.2741, 0.165]], "relaxed_in": "r²SCAN+rVV10", "starting_structure": "a measured one from the Crystallography Open Database"}, "ground_state": {"method": "r²SCAN+rVV10", "program": "our DFT code", "energy_above_hull_meV_per_atom": 20, "magnetic_order": "none"}, "run_times": {"this_property": ["Our DFT code, r²SCAN+rVV10 single point with Bader charges (14 atoms, 108 k-points): 38 s on 4 vCPUs (AMD EPYC)."]}}